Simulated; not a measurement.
{"formula": "Sc3P2Se", "space_group": "P-3m1", "property": "plasma frequency and Fermi velocity", "method": {"name": "r²SCAN", "program": "The DFT code and BoltzTraP2 26.3.1", "known_error": "In our tests on 28 metals, its plasma frequencies missed the measured ones by 13% in the median and were mostly too high, most of all in the magnets Fe and FeSn, at 1.7 and 2.6 times the measured."}, "notes": ["BoltzTraP2 interpolated the bands from 204 irreducible k-points. The sums over the Fermi surface are at 300 K, without spin–orbit coupling. The plasma frequency is Drude's, unscreened. All electrons are taken to have one mean free path λ, which isn't calculated. Correlations that make electrons heavier are left out."], "caution": "The crystal's structure or ground state is in some doubt; see the notes after the results.", "values": {"plasma_frequency_eV": 3.72, "rms_fermi_velocity_1e5_m_per_s": 6.59, "resistivity_times_mean_free_path_1e-16_ohm_m2": 23.8, "lowest_plasma_frequency_eV": 2.44, "highest_plasma_frequency_eV": 4.22, "resistivity_times_mean_free_path_along_best_axis_1e-16_ohm_m2": 18.7, "resistivity_times_mean_free_path_along_worst_axis_1e-16_ohm_m2": 53.6}, "structure": {"cell": {"a": 3.785, "c": 9.351}, "sites": [["Sc", "1a", 0, 0, 0], ["Sc", "2d", "1/3", "2/3", 0.3127], ["P", "2d", "1/3", "2/3", 0.8364], ["Se", "1b", 0, 0, 0.5]], "relaxed_in": "r²SCAN", "starting_structure": "a calculated one from the Open Quantum Materials Database"}, "ground_state": {"method": "r²SCAN", "program": "dft", "energy_above_hull_meV_per_atom": 9, "magnetic_order": "none"}, "notes_on_the_results": {"notes": ["The plasma frequency is 4.22 eV in the ab plane and 2.44 along c, with a root mean square of 3.72. On their own k-mesh, these sums have 0.24 states per eV and atom at the Fermi level.", "The resistivity times λ is 18.7 × 10⁻¹⁶ Ω m² in the ab plane and 53.6 along c, with a harmonic mean of 23.8.", "The remaining notes are on the crystal's structure and ground state.", "The crystal lies 9 meV per atom above another structure of this formula, one built by analogy with a form of Sc₃P₂Te, in space group P6_3/mmc."]}, "run_times": {"this_property": ["r²SCAN single point with band energies, 2 runs (6 atoms, 540 k-points): 14 s (bands at 69 k-points) and 16 s (bands at 204 k-points) on 4 vCPUs (AMD EPYC).", "r²SCAN single point with band energies (6 atoms, 540 k-points, bands at 320 k-points): 9 s on 16 vCPUs (AMD EPYC).", "BoltzTraP2, band interpolation and Boltzmann transport, 2 runs (6 atoms, 3 bands): 4 s (69 irreducible k-points) and 5 s (204 irreducible k-points) on 4 vCPUs (Intel Xeon).", "Together these used 5.0 vCPU-minutes."]}}